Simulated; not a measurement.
{"formula": "Co6GeSi", "space_group": "P4/mmm", "property": "Bader charges", "method": {"name": "r²SCAN, with Bader's analysis of the density", "program": "our DFT code", "known_error": "In our tests on over 100 crystals, our DFT code's and VASP's mean charges of an element differed by 0.01 e in the median, and by about 0.3 e at most, in perchlorates, where our DFT code's match a calculation with all the electrons."}, "notes": ["Sites are numbered by element in the order of the structure's list, and are given only where an element's atoms differ by 0.05 e or more.", "A Bader charge is not an oxidation state: in a salt it's usually smaller, and in an alloy it also counts how the atoms share the space.", "Our own script averages the atoms' charges, and gives any maximum of the density on a bond between two like atoms of a non-metal or metalloid to those atoms.", "Electrons between the atoms, as in an electride, count as an atom's unless the density has a maximum there.", "The remaining notes are on the crystal's structure and ground state.", "r²SCAN puts the magnetic metals Cr, Fe and Co too low in energy beside many of their compounds, so one that has been made can seem unstable, most of all where that element is among its competing phases.", "r²SCAN can give a metal moments that are too large, or that the real one lacks, and can choose the wrong order."], "values": {"mean_charges_e": {"Co": -0.03, "Ge": 0.0, "Si": 0.19}, "charges_of_unlike_sites_e": {"Co1": 0.2, "Co2": 0.15, "Co3": -0.14}, "mean_basin_volumes_Å3": {"Co": 10.6, "Ge": 12.7, "Si": 11.5}}, "structure": {"cell": {"a": 3.951, "c": 5.632}, "sites": [["Co", "1a", 0, 0, 0], ["Co", "1d", 0.5, 0.5, 0.5], ["Co", "4i", 0, 0.5, 0.2435], ["Ge", "1b", 0, 0, 0.5], ["Si", "1c", 0.5, 0.5, 0]], "relaxed_in": "r²SCAN", "starting_structure": "a calculated one from the Open Quantum Materials Database"}, "ground_state": {"method": "r²SCAN", "program": "our DFT code", "energy_above_hull_meV_per_atom": 15, "magnetic_order": "ferromagnetic"}, "run_times": {"this_property": ["Our DFT code, r²SCAN single point with Bader charges, with its SCF unconverged (8 atoms, 972 k-points, spin-polarised): 4.7 min on 4 vCPUs (AMD EPYC).", "Our DFT code, r²SCAN single point with Bader charges (8 atoms, 972 k-points, spin-polarised): 66 s on 16 vCPUs (AMD EPYC).", "Together these used 36 vCPU-minutes."]}}